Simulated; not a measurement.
{"formula": "SnTeSe", "space_group": "C2/m", "property": "dielectric response", "method": {"name": "r²SCAN perturbation theory for the field, and r²SCAN+rVV10 finite displacements for the vibrations, at 0 K", "program": "dft", "known_error": "In our tests against measurements, in r²SCAN, electronic permittivities were typically 5% off (81 crystals)."}, "caution": "Some of these results are doubtful; see the notes after them.", "structure": {"cell": {"a": 14.709, "b": 3.996, "c": 6.862, "beta": 118.46}, "sites": [["Sn", "4i", 0.2519, 0, 0.2457], ["Te", "4i", 0.1119, 0, 0.4384], ["Se", "4i", 0.3684, 0, 0.0366]], "relaxed_in": "r²SCAN+rVV10", "starting_structure": "a calculated one from the Alexandria database"}, "values": {"static_permittivity": null, "electronic_permittivity": null, "ionic_permittivity": null, "refractive_index": null, "principal_refractive_indices": null, "birefringence": null, "reflectance_below_the_gap": null, "electronic_polarisability_Å3_per_formula_unit": null, "static_permittivity_tensor": null, "electronic_permittivity_tensor": null, "born_charges_e": null, "infrared_active_frequencies_cm-1": null, "permittivity_that_each_adds": null, "other_optical_frequencies_cm-1": null, "highest_polar_longitudinal_frequency_cm-1": null}, "ground_state": {"method": "r²SCAN+rVV10", "program": "dft", "energy_above_hull_meV_per_atom": 40, "magnetic_order": "none"}, "notes_on_the_results": {"notes": ["The numbers that follow are only as calculated, and are too unsure to count as results. In r²SCAN+rVV10 the gap is only 0.05 eV, under our limit of 0.1 eV, below which the response to a field may not be converged.", "Electronic permittivity ε∞, with the ions held: 16.15 along b, and from 12.83 to 15.81 in the plane of a and c, with a mean of 14.93. Well below the gap and above the vibrations, the mean gives a refractive index of 3.864, and the birefringence is 0.436. Light that passes straight through the layers has indices of 3.837 and 4.018, which differ by 0.181. The least direct gap is only 0.23 eV in r²SCAN+rVV10, whose gaps are usually too narrow, so the electronic permittivity and the figures that grow with it may be too large. In our tests r²SCAN's ε∞ was 7% above measurement in GaAs, but 29% in Cu₂O, whose band edge has d states.", "Born charges in e, as means over directions: Sn +4.31 (principal values +2.38, +5.25 and +5.29), Te −2.08 (principal values −2.74, −2.31 and −1.20), Se −2.23 (principal values −3.00, −2.51 and −1.17).", "Static permittivity, with the ions free and the cell held: 29.6 along b, and from 14.5 to 26.9 in the plane of a and c, with a mean of 23.6. For a field straight across the layers the static permittivity is 14.7. Of the 8.71 that the ions add to the mean permittivity, 4.32 comes from the vibration at 125 cm⁻¹ (kinetic energy 59% Sn and 32% Se), 1.36 from that at 135 cm⁻¹ (42% Te, 30% Se and 29% Sn) and 1.30 from that at 154 cm⁻¹ (72% Se, 14% Sn and 14% Te). The lowest vibration that adds 0.1 or more is at 98 cm⁻¹ (52% Te and 44% Se), and adds 0.15. The polar vibrations' mean frequency, weighted by what each adds and taken over inverse squares, is 128 cm⁻¹.", "Optical vibrations at Γ, without the longitudinal shift, in cm⁻¹: 52, 54, 98*, 103, 104, 109, 114*, 125*, 133, 135*, 153, 154*, 163, 197, 221*. Those marked * are infrared-active. The lowest optical vibration's kinetic energy is 50% Sn, 35% Te and 15% Se, and the highest one's 60% Sn and 30% Se. With the field that a long polar wave brings, the highest frequency in any direction is 228 cm⁻¹.", "Spin–orbit coupling closes the gap in r²SCAN+rVV10, so these values, which leave it out, may be far off.", "The remaining notes are on the crystal's structure and ground state.", "In r²SCAN+rVV10, a gap as narrow as this crystal's is often half the real one, or less.", "Spin–orbit coupling takes the ground state's density of states at the Fermi level from 0.00 to 0.06 per eV per atom."]}, "run_times": {"this_property": ["r²SCAN+rVV10 finite-difference Γ-point phonons with their ground state (6 atoms, 240 k-points): 44 s on 16 vCPUs (AMD EPYC).", "r²SCAN DFPT permittivity and Born charges with their ground state (6 atoms, 240 k-points, further k-points of its own for the field's response): 52 s on 16 vCPUs (AMD EPYC).", "Together these used 26 vCPU-minutes."]}}